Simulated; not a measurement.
{"reaction": "Cu(hfac)(OH2) → Cu(hfac) + H2O", "what": "Loss of OH2 from aqua(hexafluoroacetylacetonato)copper as a neutral molecule, in the gas", "ligands": {"hfac": "hexafluoroacetylacetonato", "OH2": "aqua"}, "about": "Each species is calculated as one uncharged molecule in vacuum, in its lowest form found, whatever its form in a real solid, liquid or vapour. Molecules are chosen to fill series, and some have never been made.", "series": ["Loss of L from Cu(hfac)L as a neutral molecule, in the gas", "Loss of OH2 from Cu(OH2)Z as a neutral molecule, in the gas"], "method": {"program": "The DFT code, in Gaussian basis sets, with all electrons and scalar relativity (X2C).", "structures": "Shapes, conformers and spins were searched with the learned potential OrbMol-v2. The lowest few of each spin were then relaxed in PBE0-D3(BJ), which also gave the harmonic vibrations. That used x2c-TZVPPall on C and H, and the energies' basis on other atoms.", "energies": "Single points on those structures, each with a search for lower electronic states, in x2c-TZVPPall (quadruple zeta from K on) with added diffuse functions, and with no counterpoise correction. Open shells are unrestricted, and so is a singlet where that lowers it. Each species has the spin that is lowest in ωB97M-V, which is the main method. ωB97M(2) is a double hybrid. Its second-order term can fail badly for a partly filled d shell, above all in the first row.", "CCSD(T)": "On restricted Hartree–Fock orbitals, in x2c-TZVPPall, plus MP2's change on going to x2c-QZVPPall with added diffuse functions. Hf to Hg instead have cc-pwCVTZ-PP and cc-pwCVQZ-PP, with core potentials. The valence is correlated, with any shells just under it, and the rest is frozen. It isn't extrapolated to a complete basis.", "thermal_terms": "An ideal gas at 1 bar, of rigid rotors with PBE0-D3(BJ)'s unscaled harmonic vibrations. The entropy of modes under about 100 cm⁻¹ is damped by Grimme's formula. Only one conformer counts, so entropies and free energies of floppy molecules are rough. All the methods share these terms, and the spin–orbit shift.", "charges_and_bond_orders": "Intrinsic charges and spin populations come from the DFT code's own form of intrinsic atomic orbitals, and bond orders are Wiberg–Mayer indices in similar orbitals.", "spin_orbit_coupling": "Only degenerate radicals' first-order lowering is counted, from their PBE0 orbitals, or for a free atom from the DFT code's built-in PBE atom."}, "check_against_measurements": "On 25 measured binding enthalpies of neutral ligands (mostly CO on transition metals, and amines and ethers on group 13), ωB97M-V is off by a mean of 13 kJ/mol (12%), and misses the marks that were set beforehand. Its changes between like molecules are 52% off, and 23 of the 27 clear ones have the right sign. The other methods' mean errors are PBE0-D3(BJ) 14% (a miss), r²SCAN-D4 17% (a miss), ωB97M(2) 27% (a miss), CCSD(T) 9.9% on 18. CCSD(T)'s leaves out 2 cases with a free Cu atom or opposed spins, withheld by a rule made after this check showed that such values can be far off.", "check_of_the_search": "Of 139 random reactions that were searched again, with 2.5 times the effort and other random starts, 0 of 263 species and 2 of 32 saddles came out over 4 kJ/mol lower. The largest fall in a barrier was 41 kJ/mol (13%). The reaction enthalpies moved by a mean of 0.1 kJ/mol (0.04%). That leaves out 1 whose repeat hadn't ended.", "products_less_reactants": {"enthalpy_at_298_K_kJ_per_mol": {"ωB97M-V": 80.7, "PBE0-D3(BJ)": 80.6, "r²SCAN-D4": 93.4, "ωB97M(2)": 88.9, "CCSD(T)": 85.7}, "agreement": "The 5 values agree on its sign. They span 13 kJ/mol, or 16% of ωB97M-V's.", "its_parts_kJ_per_mol": {"ωB97M-V electronic energy": 88.3, "spin–orbit shift": 0.0, "PBE0-D3(BJ) zero-point energy": -9.3, "heating to 298 K": 1.8}, "PBE0-D3(BJ)_entropy_at_298_K_J_per_mol_K": 123, "ωB97M-V_Gibbs_energy_at_1_bar_kJ_per_mol": {"298 K": 44, "500 K": 18, "700 K": -8}, "D3(BJ)_dispersion's_part_of_PBE0's_value_kJ_per_mol": 4.4}, "the_broken_bond_in_PBE0-D3(BJ)": {"ligand": "OH2", "distances_Å": {"Cu–O": 1.948}, "bond_order": 0.24, "relaxed_force_constant_N_per_m": 108, "ligand's_intrinsic_charge_e": 0.11, "ligand's_Bader_charge_e": 0.09, "electronic_energy_to_part_the_unrelaxed_fragments_kJ_per_mol": 109, "their_relaxation_afterwards_kJ_per_mol": {"the rest": -20, "the ligand": -1}}, "ceilings_on_the_rate": {"method": "A rough ceiling, as no path was searched: the equilibrium constant, times the rate at which the two products would rejoin if every collision of hard spheres 5 Å across did so, and at most kT/h. A barrier to rejoining, a change of spin or the need to line up makes the real rate lower, perhaps by powers of ten. It's the forward rate alone, in the high-pressure limit, so a small molecule at a reactor's pressure can be far slower, and a surface far faster. The rates aren't checked against measurements, and an error of 10 kJ/mol changes one 8-fold at 300 °C. The methods share their entropies, whose error can be tenfold too, and isn't in the spread.", "200 °C": {"log10_of_the_rate_per_s": {"ωB97M-V": 7.6, "PBE0-D3(BJ)": 7.6, "r²SCAN-D4": 6.2, "ωB97M(2)": 6.7, "CCSD(T)": 7.1}, "spread_across_methods_in_powers_of_ten": 1.4, "in_ωB97M-V": {"set_by": "the products' parting", "ΔH_kJ_per_mol": 79, "log10_of_the_prefactor_of_exp(−ΔH/RT)_per_s": 16.3}}, "300 °C": {"log10_of_the_rate_per_s": {"ωB97M-V": 9.2, "PBE0-D3(BJ)": 9.2, "r²SCAN-D4": 8.0, "ωB97M(2)": 8.4, "CCSD(T)": 8.7}, "spread_across_methods_in_powers_of_ten": 1.2, "in_ωB97M-V": {"set_by": "the products' parting", "ΔH_kJ_per_mol": 78, "log10_of_the_prefactor_of_exp(−ΔH/RT)_per_s": 16.2}}, "400 °C": {"log10_of_the_rate_per_s": {"ωB97M-V": 10.2, "PBE0-D3(BJ)": 10.3, "r²SCAN-D4": 9.3, "ωB97M(2)": 9.6, "CCSD(T)": 9.9}, "spread_across_methods_in_powers_of_ten": 1.0, "in_ωB97M-V": {"set_by": "the products' parting", "ΔH_kJ_per_mol": 76, "log10_of_the_prefactor_of_exp(−ΔH/RT)_per_s": 16.2}}}, "species": [{"species": "Cu(hfac)(OH2)", "name": "aqua(hexafluoroacetylacetonato)copper", "formula": "C5H3CuF6O3", "spin": "singlet", "starts_relaxed": {"by the learned potential": 48, "by DFT, until clearly higher": 4}, "in_PBE0-D3(BJ)": {"bonds_to_the_centre": [{"ligand": "hfac", "count": 1, "binds": "by 2 of its 2 possible donor atoms", "distances_Å": {"Cu–O": [1.855, 2.152]}, "sum_of_those_bonds'_orders": 0.43, "ligand's_intrinsic_charge_e": -0.79}, {"ligand": "OH2", "count": 1, "distances_Å": {"Cu–O": 1.948}, "bond_order": 0.24, "relaxed_force_constant_N_per_m": 108, "ligand's_intrinsic_charge_e": 0.11}], "angles_degrees": {"O–Cu–O": [87, 97, 176]}, "centre's_charge_e": {"intrinsic": 0.69, "Bader": 0.71}, "dipole_moment_D": 5.71, "highest_filled_level_eV": -6.27, "orbital_gap_eV": 4.07, "zero_point_energy_kJ_per_mol": 242.5, "entropy_at_298_K_J_per_mol_K": 540, "strongest_harmonic_infrared_bands_[cm⁻¹,km/mol]": [[1187, 674], [1234, 442], [1284, 386], [1589, 371], [1703, 325]], "atoms_Å": "Cu 0.000 0.000 0.000; F 4.811 -1.582 -0.905; C 4.008 -0.941 -0.054; F 4.496 0.290 0.115; F 4.074 -1.573 1.120; C 2.547 -0.869 -0.534; O 1.815 -0.258 0.285; C 2.237 -1.461 -1.753; C 0.958 -1.488 -2.331; C 0.808 -2.202 -3.691; F 0.337 -1.351 -4.604; F -0.065 -3.208 -3.582; F 1.950 -2.708 -4.159; O -0.103 -1.010 -1.897; H 3.039 -1.935 -2.292; O -1.905 0.352 -0.206; H -2.131 -0.141 -1.004; H -2.517 0.081 0.481"}}, {"species": "Cu(hfac)", "name": "(hexafluoroacetylacetonato)copper", "formula": "C5HCuF6O2", "spin": "singlet", "spins_tried": ["singlet", "triplet"], "starts_relaxed": {"by the learned potential": 30, "by DFT, until clearly higher": 4}, "in_PBE0-D3(BJ)": {"bonds_to_the_centre": [{"ligand": "hfac", "count": 1, "binds": "by 2 of its 2 possible donor atoms", "distances_Å": {"Cu–O": [1.897, 1.897]}, "sum_of_those_bonds'_orders": 0.55, "ligand's_intrinsic_charge_e": -0.76}], "angles_degrees": {"O–Cu–O": [110]}, "centre's_charge_e": {"intrinsic": 0.76, "Bader": 0.74}, "dipole_moment_D": 2.57, "highest_filled_level_eV": -7.0, "orbital_gap_eV": 4.3, "zero_point_energy_kJ_per_mol": 176.5, "entropy_at_298_K_J_per_mol_K": 475, "strongest_harmonic_infrared_bands_[cm⁻¹,km/mol]": [[1197, 508], [1225, 279], [1237, 415], [1288, 374], [1522, 434]], "atoms_Å": "Cu 0.000 0.000 0.000; F -2.976 2.127 3.443; C -1.777 1.558 3.316; F -1.729 0.519 4.149; F -0.861 2.445 3.707; C -1.475 1.092 1.879; O -0.338 0.563 1.779; C -2.459 1.305 0.907; C -2.400 0.966 -0.449; C -3.621 1.309 -1.325; F -4.114 0.197 -1.870; F -3.256 2.127 -2.312; F -4.604 1.901 -0.646; O -1.486 0.406 -1.107; H -3.364 1.785 1.241"}}, {"species": "H2O", "name": "water", "formula": "H2O", "smiles": "O", "spin": "singlet"}], "run_times": ["search over shapes, conformers and spins, with the learned potential OrbMol-v2, 3 runs (3 to 18 atoms): 13 to 147 s each on 4 vCPUs (AMD EPYC).", "PBE0-D3(BJ) relaxations and vibrations, in the DFT code, 2 runs (15 to 18 atoms): 491 to 618 s each on 8 vCPUs (AMD EPYC).", "single points in four functionals, with PBE0's charges and bond orders, in the DFT code, 2 runs (15 to 18 atoms): 272 to 517 s each on 8 vCPUs (AMD EPYC).", "PBE0-D3(BJ) relaxations and vibrations, in the DFT code (3 atoms): 7 s on 4 vCPUs (AMD EPYC).", "single points in four functionals, with PBE0's charges and bond orders, in the DFT code (3 atoms): 13 s on 4 vCPUs (AMD EPYC).", "CCSD(T) in a triple-zeta basis, and MP2 in a quadruple-zeta one, in the DFT code (18 atoms): 42 s on one H200.", "CCSD(T) in a triple-zeta basis, and MP2 in a quadruple-zeta one, in the DFT code (15 atoms): 38 s on one H100.", "CCSD(T) in a triple-zeta basis, and MP2 in a quadruple-zeta one, in the DFT code (3 atoms): 3 s on 4 vCPUs (AMD EPYC).", "PBE0-D3(BJ) single points of the two unrelaxed fragments, in the DFT code (15 atoms): 76 s on 8 vCPUs (AMD EPYC)."]}